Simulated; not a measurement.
{"formula": "SnGe6Se8", "space_group": "R-3", "property": "one free layer's structure and bands, and the energy to peel it off the crystal", "method": {"name": "r²SCAN+rVV10, with HSE06 for the gap that is marked so", "program": "dft", "known_error": "In our tests its exfoliation energies lay within the wide scatter of measurements for three crystals and 35% under the one measurement for a fourth, the gaps of 11 monolayers were on average a fifth narrower than tunnelling spectra give on a substrate (which itself narrows them), and the ionisation energies of three dichalcogenides were within 0.15 eV of the usual values on a substrate, so that with the narrow gaps their affinities came out 0.4 to 0.6 eV too large, while wide-gap BN's ionisation energy was 1.5 eV too small. Those tests were all without HSE06."}, "notes": ["Here k is in the reciprocal vectors of the layer's cell.", "The layer's other figures leave out spin–orbit coupling.", "The layer was relaxed with about 14 Å of vacuum between its images, keeping its symmetry, and wasn't tested for distortions or unstable vibrations. Its cell is converged to about 0.3% by its stress, with any steps made between relaxations in fixed cells.", "The space group and the ground state are the bulk crystal's, as are the sizes of the errors in the later notes, though their warnings about the method hold for the layer too."], "caution": "Some of these results are doubtful; see the notes after them.", "values": {"exfoliation_energy_meV_per_Å2": 18.1, "exfoliation_energy_meV_per_atom": 88, "layer_band_gap_eV": 0.91, "layer_gap_is_direct": false, "layer_least_direct_gap_eV": 1.07, "layer_valence_top_at": "a point near k = (0.16, 0.23)", "layer_conduction_bottom_at": "Γ", "layer_band_gap_hse06_eV": 1.24, "layer_band_gap_with_spin_orbit_eV": 0.9, "layer_ionisation_energy_eV": 5.64, "layer_electron_affinity_eV": 4.73, "layer_magnetic_order": "none", "layer_thickness_between_outermost_nuclei_Å": 2.96, "layer_strain_when_freed_percent": -0.3, "layer_spacing_in_the_crystal_Å": 5.31, "shortest_contact_between_layers_Å": 3.61}, "structure": {"free_layer": {"layer_group_in_its_standard_setting": "p-3", "cell": {"a": 9.162, "b": 9.162, "gamma": 120.0}, "columns": ["element", "x", "y", "height_Å"], "atoms": [["Sn", 0.0, 0.0, 0.0], ["Ge", 0.091, 0.4269, -0.47], ["Ge", 0.3359, 0.909, -0.47], ["Ge", 0.5731, 0.6641, -0.47], ["Ge", 0.4269, 0.3359, 0.47], ["Ge", 0.6641, 0.091, 0.47], ["Ge", 0.909, 0.5731, 0.47], ["Se", 0.0342, 0.7704, -1.479], ["Se", 0.2296, 0.2637, -1.479], ["Se", 0.7362, 0.9658, -1.479], ["Se", 0.6667, 0.3333, -0.777], ["Se", 0.3333, 0.6667, 0.777], ["Se", 0.2637, 0.0342, 1.479], ["Se", 0.7704, 0.7362, 1.479], ["Se", 0.9658, 0.2296, 1.479]], "relaxed_in": "r²SCAN+rVV10"}, "bulk_crystal": {"cell": {"a": 9.189, "c": 15.942}, "sites": [["Sn", "3a", 0, 0, 0], ["Ge", "18f", 0.0042, 0.2418, 0.3624], ["Se", "6c", 0, 0, 0.2829], ["Se", "18f", 0.0356, 0.7709, 0.0926]], "relaxed_in": "r²SCAN+rVV10", "starting_structure": "a calculated one from the Alexandria database"}}, "ground_state": {"method": "r²SCAN+rVV10", "program": "dft", "energy_above_hull_meV_per_atom": 85, "magnetic_order": "none"}, "notes_on_the_results": {"notes": ["Where the edges lie is less sure than the gap, since other valleys may come close.", "In HSE06, by the DFT code, at the same positions and without spin–orbit coupling, the layer's gap is 1.24 eV, indirect by 0.18 eV. The crystal's gap in HSE06 is 0.87 eV.", "In the DFT code's r²SCAN+rVV10, the layer's gap is 0.90 eV with spin–orbit coupling and 0.91 eV without.", "The shortest contact between the crystal's layers is Ge–Se, which may be partly a chemical bond, unlike those in the van der Waals crystals of our tests.", "The remaining notes are on the crystal's structure and ground state.", "At its size, the gap in r²SCAN+rVV10 is typically 20 to 40% too narrow, by our tests, and can be under half the real one."]}, "run_times": {"this_property": ["r²SCAN+rVV10 single point, 9 runs (15 atoms, 112 k-points): 8 to 16 s each on 16 vCPUs (AMD EPYC), summing to 2.0 min.", "r²SCAN+rVV10 single point, 3 runs (15 atoms): from 15 s (16 k-points, cell with vacuum) to 17 s (12 k-points) on 4 vCPUs (AMD EPYC), summing to 47 s.", "r²SCAN+rVV10 relaxation in a fixed cell, 3 runs (15 atoms, 16 k-points, cell with vacuum): from 11 s (4 steps) to 14 s (5 steps) on 16 vCPUs (AMD EPYC), summing to 38 s.", "r²SCAN+rVV10 single point with band energies, 6 runs (15 atoms, 16 k-points, cell with vacuum): from 20 s (bands at 30 k-points) to 28 s (bands at 36 k-points) on 16 vCPUs (AMD EPYC), summing to 2.5 min.", "HSE06 single point with band energies (15 atoms, 9 k-points, bands at 1 k-point, cell with vacuum): 25 s on 32 vCPUs (AMD EPYC).", "HSE06 single point with band energies (15 atoms, 50 k-points, bands at 2 k-points): 57 s on 16 vCPUs (AMD EPYC).", "r²SCAN+rVV10+SOC single point with band energies (15 atoms, 12 k-points, bands at 10 k-points): 31 s on 16 vCPUs (AMD EPYC).", "Together these used 2.0 vCPU-hours."]}}